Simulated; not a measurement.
{"conductor": "HfN (rock salt)", "space_group": "Fm-3m (225)", "shape": "a free-standing wire along [111]", "atoms_in_the_bare_cut's_repeat": "Hf5N5", "nominal_diameter_nm_at_r²SCAN's_lattice": 0.43, "series": ["The wires of HfN (rock salt) along [111]"], "about": "The ballistic conductance counts the channels that are open along the current, with the atoms at rest. It's the most that this perfect periodic structure could pass, with ideal contacts, and isn't a resistivity: a real line conducts far less once it's longer than a mean free path, and roughness can scatter its surface's states most.", "method": "Plane-wave PAW DFT in VASP, in r²SCAN, PBEsol and RPBE, at 450 eV, with the datasets N and Hf_pv, about 11 Å of vacuum and no dipole correction. The structure is r²SCAN's, and in PBEsol and RPBE it's scaled evenly to that method's own bulk volume, without being relaxed again. The self-consistent run, which gives the work function, has a Gaussian smearing of 0.06 eV, and k-points that span 60 Å or more. In its fixed potential we took the bands and their slopes at 36 k-points in r²SCAN, on a mesh that is 4 times as fine near the Fermi level. Our own script then continued each level linearly across its cell of that mesh, found the chemical potential at 300 K, and averaged the number of open channels over the electrons' energies. The bulk's values are calculated likewise, along the same direction. The nominal diameter and cross-section are those of a cylinder that holds the conductor's atoms at the bulk's mean volume for an atom. The excess energy is at 0 K, over as much of the bulk crystal as its atoms make. 1 fΩ m² is 10⁻¹⁵ Ω m², and one quantum is 77.5 µS.", "structure_found_by": "Of the round cuts of about this diameter through the crystal, we took the one that breaks the fewest bonds for its girth and keeps near the formula, by a count of bonds and not by DFT. It keeps r²SCAN's bulk lattice along its axis, in the shortest repeat. PBEsol relaxed all its atoms, both as cut and from a shaken start with no symmetry. The shaken one ended no lower, to within 5 meV, so r²SCAN then relaxed the other. Longer repeats and other packings weren't searched, so it needn't be the lowest form, and a real wire might reconstruct or break up. r²SCAN's relaxation has 0.1 eV of smearing, and k-points that span 80 Å or more. With those it also tried a start with parallel moments and one with mixed signs. The cell is 0.149 eV lower with moments, so it was relaxed again with them, and the other methods start from those. Each method's final run also started from larger moments, whose state is taken, with no further relaxation, if it's over 3 meV lower. r²SCAN was also searched again with its final run's settings, from parallel and mixed moments, and the lowest settled state is taken if it's over 3 meV lower, in that method alone and with no further relaxation. Another magnetic order may be lower still. We also relaxed it once more from the start that gave r²SCAN's second state, but that didn't settle, so it isn't used.", "tests": "Our sums gave free electrons' exact conductance within 1% in one, two and three dimensions, but they can miscount at a node or a small gap, usually upwards, unless the mesh there is very fine. Several metals' bulk conductances are within about 1% of those that a second code, our DFT code, gave by another method, and CoSi's and CuAl2's within 3%. A finer mesh moved most tested bulks' by at most about 1%. In six wires, of Cu, Ru, Mo, NiAl, CoSi and NbAs, a cutoff of 600 eV, 5 Å more vacuum or denser k-points in the self-consistent run moved r²SCAN's conductance by at most 1.3%, its excess energy by 0.2% and its work function by 0.09 eV (2%). Two other settings matter more. ", "lab_check": "The conductance hasn't been checked against measurements. The work functions missed our check, on 24 clean faces of ten elements, in films of 1.5 nm or more, against Derry, Kern and Worth's recommended values (as arXiv:1902.07811 quotes them). On average r²SCAN's were 0.28 eV (5.9%) off, PBEsol's 0.20 eV (4.2%) and RPBE's 0.41 eV (8.7%), mostly too low, where our mark was 5%. Their changes between faces were 38 to 43% off, against a mark of 35%, though about 89% had the right sign.", "doubts": ["Some of these results are doubtful; see the notes after them."], "results": {"r²SCAN": {"ballistic_conductance_along": {"[111]": {"in_quanta_of_2e2_over_h": 0.0, "per_area_of_the_cross_section_per_fOhm_m2": 0.0, "the_bulk's_per_fOhm_m2": 1.19, "over_the_bulk's": 0.0, "quanta_with_the_chemical_potential_shifted_by_eV": {"-0.2": 0.0322, "-0.1": 0.0007, "+0.1": 0.0003, "+0.2": 0.0132}, "conductivity_over_the_bulk's_if_all_states_had_one_lifetime": 0.0}}, "gap_eV": 0.57, "density_of_states_at_the_chemical_potential_per_eV_and_atom_of_the_conductor": 0.0001, "the_bulk's_density_of_states": 0.293, "work_function_eV": 3.02, "excess_energy_eV_per_atom": 1.961, "excess_energy_per_nominal_surface_J_m2": 2.97, "moments_in_the_atoms'_spheres_muB": {"least": -0.03, "most": 0.24, "sum": 0.63}}, "PBEsol": {"lengths_scaled_by": 0.9955, "ballistic_conductance_along": {"[111]": {"in_quanta_of_2e2_over_h": 0.0084, "per_area_of_the_cross_section_per_fOhm_m2": 0.0045, "the_bulk's_per_fOhm_m2": 1.2, "over_the_bulk's": 0.0037, "quanta_with_the_chemical_potential_shifted_by_eV": {"-0.2": 0.413, "-0.1": 0.174, "+0.1": 0.107, "+0.2": 0.381}, "conductivity_over_the_bulk's_if_all_states_had_one_lifetime": 0.0002}}, "gap_eV": 0.25, "density_of_states_at_the_chemical_potential_per_eV_and_atom_of_the_conductor": 0.0191, "the_bulk's_density_of_states": 0.297, "work_function_eV": 3.13, "excess_energy_eV_per_atom": 2.048, "excess_energy_per_nominal_surface_J_m2": 3.13, "moments_in_the_atoms'_spheres_muB": {"least": -0.02, "most": 0.19, "sum": 0.6}}, "RPBE": {"lengths_scaled_by": 1.0108, "ballistic_conductance_along": {"[111]": {"in_quanta_of_2e2_over_h": 0.0018, "per_area_of_the_cross_section_per_fOhm_m2": 0.0009, "the_bulk's_per_fOhm_m2": 1.16, "over_the_bulk's": 0.0008, "quanta_with_the_chemical_potential_shifted_by_eV": {"-0.2": 0.414, "-0.1": 0.0541, "+0.1": 0.0221, "+0.2": 0.395}, "conductivity_over_the_bulk's_if_all_states_had_one_lifetime": 0.0001}}, "gap_eV": 0.34, "density_of_states_at_the_chemical_potential_per_eV_and_atom_of_the_conductor": 0.0041, "the_bulk's_density_of_states": 0.315, "work_function_eV": 2.98, "excess_energy_eV_per_atom": 1.624, "excess_energy_per_nominal_surface_J_m2": 2.4, "moments_in_the_atoms'_spheres_muB": {"least": -0.03, "most": 0.19, "sum": 0.61}}, "PBEsol+SOC": {"no_result": "It's magnetic in PBEsol, and we added spin–orbit coupling only where there are no moments."}}, "agreement_on_the_conductance_per_area": {"[111]": {"range_across_methods_as_percent_of_their_mean": 249, "it_is": "below the bulk's in every method"}}, "inside_the_wire": {"about": "In r²SCAN.", "a_bond_joins_atoms_of_the_ideal_cut_within_A": 2.7, "percent_of_the_bulk's_bonds_lost": 53, "mean_change_in_a_bond's_length_percent": -9.9, "widest_distance_across_between_nuclei_A": 3.4, "percent_of_atoms_that_lost_a_bond": 100}, "structure_in_r²SCAN": {"repeat_A": [[7.8055, 0.0, 0.0]], "currents'_directions": {"[111]": [1.0, 0.0, 0.0]}, "atoms_A": [["Hf", 0.002, 3.283, 6.186], ["N", 3.898, 3.404, 6.28], ["Hf", 2.394, 4.897, 5.688], ["N", 6.323, 4.723, 6.319], ["Hf", 5.42, 3.64, 7.846], ["N", 1.47, 4.134, 7.382], ["N", 6.662, 2.275, 7.57], ["Hf", 5.117, 4.251, 4.905], ["Hf", 2.67, 2.674, 7.711], ["N", 1.169, 3.968, 4.632]], "their_moments_muB": [0.03, -0.03, 0.11, 0.0, 0.12, 0.0, 0.0, 0.21, 0.22, 0.0]}, "notes_on_the_results": {"doubts": ["It has moments in r²SCAN, unlike the bulk in these runs. r²SCAN tends to overestimate a metal's moments, so they may be too large or spurious.", "In r²SCAN, PBEsol and RPBE it has a gap, so only thermal carriers conduct, and their number is very unsure, as these functionals usually underestimate gaps. The work function is then counted from within that gap.", "In r²SCAN a start from larger moments didn't settle or gave no result."]}, "run_times": ["r²SCAN relaxation of a bulk crystal, in VASP, 2 runs (2 atoms): 39 to 47 s each on 16 vCPUs (AMD EPYC, Intel Xeon).", "r²SCAN bands of a bulk crystal, in VASP (2 atoms): 215 s on 16 vCPUs (AMD EPYC).", "PBEsol relaxation of a bulk crystal, in VASP, 2 runs (2 atoms): 14 to 15 s each on 16 vCPUs (AMD EPYC, Intel Xeon).", "PBEsol bands of a bulk crystal, in VASP (2 atoms): 119 s on 16 vCPUs (AMD EPYC).", "RPBE relaxation of a bulk crystal, in VASP, 2 runs (2 atoms): 7 to 13 s each on 16 vCPUs (AMD EPYC).", "RPBE bands of a bulk crystal, in VASP (2 atoms): 96 s on 16 vCPUs (Intel Xeon).", "PBEsol bands with spin–orbit coupling of a bulk crystal, in VASP (2 atoms): 427 s on 16 vCPUs (Intel Xeon).", "PBEsol relaxation of a wire, in VASP, 2 runs (10 atoms): 184 to 305 s each on 32 vCPUs (AMD EPYC).", "r²SCAN relaxation of a wire, in VASP, 2 runs (10 atoms): 415 to 531 s each on 32 vCPUs (Intel Xeon).", "r²SCAN single point of a wire, in VASP, 5 runs (10 atoms): 162 to 2,959 s each on 32 vCPUs (AMD EPYC, Intel Xeon).", "r²SCAN relaxation of a wire, in VASP, which ended unfinished, 7 runs (10 atoms): 651 to 2,988 s each on 32 vCPUs (AMD EPYC, Intel Xeon).", "r²SCAN bands of a wire, in VASP, 2 runs (10 atoms): 1,003 to 1,649 s each on 32 vCPUs (Intel Xeon).", "r²SCAN single point of a bulk crystal, in VASP (2 atoms): 47 s on 16 vCPUs (AMD EPYC).", "PBEsol bands of a wire, in VASP (10 atoms): 390 s on 32 vCPUs (AMD EPYC).", "PBEsol single point of a wire, in VASP (10 atoms): 68 s on 32 vCPUs (AMD EPYC).", "PBEsol single point of a bulk crystal, in VASP (2 atoms): 37 s on 16 vCPUs (AMD EPYC).", "RPBE bands of a wire, in VASP (10 atoms): 311 s on 32 vCPUs (AMD EPYC).", "RPBE single point of a wire, in VASP (10 atoms): 63 s on 32 vCPUs (Intel Xeon).", "RPBE single point of a bulk crystal, in VASP (2 atoms): 25 s on 16 vCPUs (AMD EPYC).", "r²SCAN relaxation and then bands of a wire, in VASP (10 atoms): 5,138 s on 32 vCPUs (Intel Xeon)."]}